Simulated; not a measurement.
{"formula": "ZrTiAl2", "space_group": "P4/mmm", "property": "relaxed structure and formation energy", "method": {"name": "r²SCAN", "program": "dft", "known_error": "On alloys and other crystals with few anions or none in our tests, it missed measured formation enthalpies by 0.05 eV per atom and volumes by 1.5% on average. Its competing phases and elements may have used any of our builds. Put on one zero, their energies agreed within 0.13 meV per atom in nine of ten, but about one magnetic run in fifty ended in another state."}, "notes": ["A learned potential took the relaxation's first steps, and DFT finished it. No distortion of lower symmetry was looked for, except any that an order of spins or orbitals brings, so the crystal may be unstable against one.", "The hull is built from a list of measured and predicted phases of these elements, in the same method. Most of those were relaxed by a learned potential and then loosely by DFT, which in a few left the potential's cell as it was.", "In our tests the cohesive energies of 22 transition metals missed by 0.4 eV per atom on average, and a compound carries its elements' errors in proportion.", "The states at the Fermi level are averaged over about 0.1 eV.", "The formation energy is relative to ω-Zr (lower in r²SCAN than its usual form), ω-Ti (lower in r²SCAN than its usual form) and fcc Al.", "Our list of phases has no other structure of this formula, so none was compared.", "r²SCAN can give a metal moments that are too large, or that the real one lacks, and can choose the wrong order."], "caution": "Some of these results are doubtful; see the notes after them.", "values": {"formation_energy_eV_per_atom": -0.463, "energy_above_hull_meV_per_atom": 30, "cohesive_energy_eV_per_atom": 4.85, "band_gap_eV": 0.0, "states_at_fermi_level_per_eV_per_atom": 0.48, "unenhanced_sommerfeld_coefficient_mJ_per_K2_per_mol_of_atoms": 1.13, "density_g_per_cm3": 4.51, "volume_Å3_per_atom": 17.78, "magnetic_order": "antiferromagnetic", "kind_of_order_is_decided_in_this_method": true, "net_moment_μB_per_formula_unit": 0.0, "dimensions_of_bonding": 3, "is_polar": false, "nearest_neighbours_Å": {"Al–Al": 2.91, "Zr–Ti": 2.91}, "neighbours": {"Zr": "4 Ti at 2.91 Å and 8 Al at 2.94 Å [cuboctahedron]", "Ti": "4 Zr at 2.91 Å and 8 Al at 2.94 Å [cuboctahedron]", "Al": "4 Al at 2.91 Å, 4 Zr at 2.94 Å and 4 Ti at 2.94 Å [cuboctahedron]"}, "lowest_mixture_of_other_formulas": [{"formula": "Zr6Al7", "space_group": "R-3m", "share_of_atoms": 0.542, "formation_energy_eV_per_atom": -0.558, "structure_is_by_analogy": true}, {"formula": "TiAl", "space_group": "P4/mmm", "share_of_atoms": 0.375, "formation_energy_eV_per_atom": -0.444, "structure_is_from": "the Materials Project"}, {"formula": "Ti3Al", "space_group": "P6_3/mmc", "share_of_atoms": 0.083, "formation_energy_eV_per_atom": -0.296, "structure_is_from": "the Materials Project"}], "energy_above_that_mixture_meV_per_atom": 30}, "structure": {"cell": {"a": 4.113, "c": 4.205}, "sites": [["Zr", "1a", 0, 0, 0], ["Ti", "1c", 0.5, 0.5, 0], ["Al", "2e", 0, 0.5, 0.5]], "relaxed_in": "r²SCAN", "before_relaxation": {"source": "a calculated one from the Alexandria database", "space_group": "P4/mmm", "cell": {"a": 4.138, "c": 4.152}, "sites": [["Zr", "1a", 0, 0, 0], ["Ti", "1c", 0.5, 0.5, 0], ["Al", "2e", 0, 0.5, 0.5]]}}, "notes_on_the_results": {"notes": ["The relaxed crystal is itself among the listed phases, one from Alexandria.", "In its magnetic order, a distortion strains the crystal by up to 0.2%, which is averaged out in the structure that is given."]}, "run_times": {"relaxation_and_ground_state": ["The learned potential PET-MAD, first guess at the structure, which DFT may not use (4 atoms): 14 s on 4 vCPUs (AMD EPYC).", "r²SCAN single point, 12 runs: from 4 s (4 atoms, 432 k-points, light settings) to 14 s (8 atoms, 216 k-points, spin-polarised, light settings) on 4 vCPUs (AMD EPYC), summing to 1.9 min.", "r²SCAN single point (8 atoms, 576 k-points, spin-polarised): 11 s on 16 vCPUs (AMD EPYC).", "r²SCAN relaxation, 4 runs (4 atoms, 588 k-points, spin-polarised): from 12 s (4 steps) to 16 s (6 steps) on 4 vCPUs (AMD EPYC), summing to 54 s.", "r²SCAN relaxation, 3 runs (spin-polarised): from 12 s (8 atoms, 300 k-points, 5 steps) to 17 s (4 atoms, 2,816 k-points, 4 steps) on 16 vCPUs (AMD EPYC), summing to 42 s.", "r²SCAN single point with band energies (8 atoms, 576 k-points, bands at 240 k-points, spin-polarised): 16 s on 16 vCPUs (AMD EPYC).", "Together these used 30 vCPU-minutes."]}}